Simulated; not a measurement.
{"formula": "GeSi", "space_group": "F-43m", "property": "point defect", "of": {"defect": "B on Ge's site"}, "method": {"name": "HSE06 supercell at one k-point, with the atoms held where r²SCAN left them after a search in PBEsol, and corrected for its size", "program": "VASP 6.6.1, with our DFT code for the band gap and the permittivities, and pydefect 0.10.1 for the correction", "known_error": "Only two deep acceptors' levels were checked, which were 0.06 and 0.13 eV deeper than measured."}, "notes": ["Charges from +1 to −1 were calculated, in a supercell of 54 atoms whose images lie 11.8 Å apart. There, at one mean-value k-point, away from Γ, VASP relaxed eight defect structures with PBEsol, and then, with r²SCAN, the best at each charge that the defect held. A relaxation stops, often at its first step in the second functional, once it is predicted to gain under 4 meV more in the first or 8 meV in the second, and that gain is counted. One that runs out of steps may have up to 50 meV left. The size correction (after Kumagai and Oba) uses a static permittivity of 13.0.", "Only the nearest neighbours are listed, so longer bonds may be left out.", "A shallow level's depth isn't the hybrid's own, since the model takes its mass and permittivity from the study in r²SCAN."], "caution": "Some of these results are doubtful; see the notes after them.", "structure": {"cell": {"a": 5.545}, "sites": [["Ge", "4a", 0, 0, 0], ["Si", "4c", 0.25, 0.25, 0.25]], "relaxed_in": "r²SCAN", "starting_structure": "a calculated one from the Materials Project"}, "values": {"host_band_gap_eV": 1.1, "stable_charges": [0, -1], "transition_levels": [{"charges": "0/-1", "above_valence_band_eV": 0.03, "below_conduction_band_eV": 1.07, "kind": "shallow acceptor"}]}, "ground_state": {"method": "r²SCAN", "program": "our DFT code", "energy_above_hull_meV_per_atom": 13, "magnetic_order": "none"}, "notes_on_the_results": {"notes": ["VASP then ran HSE06 on two of the defect's structures and on the perfect cell, with the atoms held. Those are the states that were stable in r²SCAN or might become so, and the hybrid hasn't tested any other charge. The valence-band top is the perfect cell's highest level, moved by r²SCAN's step from its k-point to the true top, and the gap of 1.1 eV is HSE06's by our DFT code.", "As the Fermi level rises through the gap, the defect's charge goes from 0 to −1. (0/−1) is shallow: no deeper state of its hole was found, and a hydrogen-like model with a calculated band mass of 0.4 free-electron masses binds it by roughly 0.032 eV. No positive state was found to be stable in the gap.", "Counting from the valence-band top, the study from r²SCAN's energies, in the same gap, has (0/−1) shallow, about 0.032 eV from the valence-band top by a hydrogen-like model.", "At a charge of −1, it has 4 Si at 2.10 Å, where Ge had 4 Si at 2.40 Å.", "In HSE06 some of the charge is in a band at a charge of 0, so that state is left out.", "These further numbers aren't settled. A state at a charge of 0 isn't counted, since some of the charge is in a band. If it is counted, then by HSE06's own states, at 0 and −1, (0/−1) lies 0.14 eV above the valence-band top. The energy of so spread a hole depends on the cell. At its one k-point, the perfect crystal's highest filled level lies 0.18 eV below the valence-band top, and the hole gains up to 0.11 eV by exchange with itself.", "Another form of this crystal is 5 meV per atom lower, so this one may be unstable to a distortion that this supercell can't hold.", "The remaining notes are on the crystal's structure and ground state.", "At its size, the gap in r²SCAN is typically 20 to 40% too narrow, by our tests, and can be under half the real one."]}, "run_times": {"this_property": ["Our DFT code, r²SCAN single point (2 atoms, 6×6×6 k-mesh): 2 s on 4 vCPUs (AMD EPYC 9R05).", "Our DFT code, HSE06 single point with band energies (2 atoms, 7×7×7 k-mesh, bands at 2 k-points): 6 s on 16 vCPUs (AMD EPYC).", "Our DFT code, r²SCAN single point with band energies (2 atoms, 432 k-points, bands at 4 k-points): 3 s on 4 vCPUs (Intel Xeon 6975P-C).", "Our DFT code, r²SCAN DFPT Γ-point phonons, permittivity and Born charges with their ground state (2 atoms, 7×7×7 k-mesh, 10×10×10 k-mesh for the density and further k-points of its own for the field's response): 12 s on 4 vCPUs (Intel Xeon 6975P-C).", "pydefect, finite-size charge corrections, 8 runs: 2 to 3 s each on 4 vCPUs, summing to 18 s.", "Its runs, timed or not, include those on the perfect crystal, and the semilocal search for the defect's structures."]}}